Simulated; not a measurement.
{"series": "The residual resistivity of amorphous Ti–Al–C with about 10 at.% C", "what_changes": "the share of Al, in place of Ti", "about": "These values are gathered from the members' own records, and the series may have further members that aren't given here. A pair of members is compared in the methods that have both. The methods disagree on it if two put it in opposite orders, each by more than any stated margin, and it's otherwise too close to tell if one is within that margin. Signs are counted likewise. A percentage is null where the mean size is within the margin. Agreement between methods doesn't show that they're right.", "quantities": [{"quantity": "the residual resistivity, in µΩ·cm", "methods_and_checks": ["The Kubo–Greenwood formula on plane-wave DFT in VASP, with our own extrapolation from an added scattering rate η to none, in three glasses of about 140 atoms that a learned potential quenched, with their atoms at rest after relaxations by a learned potential and then PBEsol. The cells' scatter leaves a value unsure by several per cent or more, in all the methods alike, so close members' order is unsure. We haven't tested the size of the glass's cell, or the speed of its quench. This method missed its lab check on glasses. r²SCAN (or PBEsol, for one with moments) was off by a factor of 1.5 on average, where our limit for passing is 1.35, against the measured resistivities of 14 amorphous alloys of transition metals with Si, Al or N. It was too low for 12 of them, and sevenfold too low for the richest in Si. It also put two of Ti with Si in the wrong order, among three pairs that differ only in composition. All were of two elements, only one had N, and none had Cu, Ru, Rh, Ir, B, C, O or two transition metals."], "members": [{"member": "17.9 at.% Al", "r²SCAN": 198.0, "PBEsol": 181.0, "LDA": 177.0}, {"member": "35.7 at.% Al", "note": "Up to 2 of a cell's light atoms ended within 1.6 Å of another, and so are bonded to each other.", "r²SCAN": 211.0, "PBEsol": 199.0, "LDA": 197.0}, {"member": "54.3 at.% Al", "note": "Up to 2 of a cell's light atoms ended within 1.6 Å of another, and so are bonded to each other.", "r²SCAN": 193.0, "PBEsol": 186.0, "LDA": 186.0}], "agreement": {"margin": 10.0, "all methods": {"on_each_member's_sign": {"agree": 3, "disagree": 0}, "on_each_pair's_order": {"agree": 2, "disagree": 0, "too_close_to_tell": 1}}, "PBEsol against r²SCAN": {"on_each_member's_sign": {"agree": 3, "disagree": 0}, "on_each_pair's_order": {"agree": 2, "disagree": 0, "too_close_to_tell": 1}, "mean_difference": -12.0, "mean_absolute_difference_as_percent_of_the_mean_size": 6.0, "mean_absolute_difference_in_changes_between_members_as_percent_of_their_mean_size": 55.6}, "LDA against r²SCAN": {"on_each_member's_sign": {"agree": 3, "disagree": 0}, "on_each_pair's_order": {"agree": 2, "disagree": 0, "too_close_to_tell": 1}, "mean_difference": -14.0, "mean_absolute_difference_as_percent_of_the_mean_size": 7.0, "mean_absolute_difference_in_changes_between_members_as_percent_of_their_mean_size": 77.8}}}]}